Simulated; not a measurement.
{"material": "amorphous Ho₀.₉Si₀.₁O₁.₅₅ on GaN", "family": "amorphous insulators on GaN and silicon carbide", "design": {"channel": "GaN", "host": "Ho", "guest": "Si", "share": 0.1, "nitrogen": 0}, "what": "one periodic stack of amorphous Ho₀.₉Si₀.₁O₁.₅₅ and GaN(0001), with two interfaces", "formula": "Ga120Ho36H18N120O71Si4", "method": "Quenched from the melt with the learned potential PET-MAD, and partly relaxed in r²SCAN (our DFT code) with the channel's inner planes held. The barriers use this stack's line-up, HSE06 edges for the channel, and dielectric-dependent PBE0 edges for the vibrating glass. The channel is two mirrored halves, whose backs are capped with hydrogen and face each other across a gap.", "check_against_measurements": {"summary": "Barriers for holes were compared with 18 photoemission values from three groups, mostly of simple oxides on GaN. A change of insulator within one group's values was 0.63 eV off, against 1.03 eV for predicting no change, but among the metal oxides alone it was hardly better than predicting no change. Barriers for electrons failed the same check (1.6 eV off, no better than no change), and oxynitrides, the interface's own dipole and the other properties are unchecked.", "properties": {"barrier for holes": {"bar": "missed, with an error in a change of 0.63 eV, where 0.5 was allowed and predicting no change gives 1.03", "least_change_taken_as_resolved": "0.65 eV"}}, "failed": {"barrier for electrons": "an error in a change of 1.63 eV, against a bar of 0.50 and 1.60 for predicting no change"}}, "known_limit": "Against 12 measured cases on GaN and SiC, ten of this method's conduction edges were within about 0.8 eV, as often high as low. MgO's was about 3 eV too low, and that of an oxide of Al and Ti 1.5 eV too high. So a change in the barrier for electrons between insulators was no better than predicting none. Where our DFT code holds a lanthanide's 4f shell in the core, it uses pslibrary's PAW files with an added f projector. That projector was set by agreement with VASP, so a repeat in VASP isn't wholly independent.", "caveats": ["The learned potential treated Ho as Y. DFT has Ho with its 4f shell in the core, so the edges leave out any 4f levels.", "By our own rule, a cell is partly crystallised if its cations' strongest Bragg peak is over half a perfect crystal's. Glassy ones have 0.15 to 0.4 of it, and some lie between.", "The hybrid's gaps of these glasses can miss those of real films by about 2 eV either way. Silica's is 9.9 eV against a measured 8.9 (Afanas'ev and Stesmans, 2000), and MgO's barriers on GaN are 2.3 eV for holes and 0.1 for electrons, against a measured 1.2 and 2.8 (Supardan and colleagues, 2019)."], "quench_ps": 13.8, "partly_crystallised": false, "strongest_bragg_peak_of_the_cations": 0.238, "barriers_ev": {"electrons": 1.871, "holes": 0.806}, "r2scan_gap_at_one_k_point_ev": 2.177, "largest_force_left_ev_angstrom": 0.164, "structure_from_learned_potential": {"lattice_angstrom": [[9.567, 5.524, 0.0], [-9.567, 5.524, 0.0], [0.0, 0.0, 45.995]], "sites_fractional": [["Ga", 0.0002, 0.4995, 0.6022], ["Ga", 0.1706, 0.8386, 0.6106], ["Ga", 0.0, 0.9956, 0.6126], ["Ga", 0.1656, 0.3285, 0.6087], ["Ga", 0.3338, 0.6634, 0.6091], ["Ga", 0.3383, 0.17, 0.6152], ["Ga", 0.4989, 0.5001, 0.6091], ["Ga", 0.6679, 0.8336, 0.6024], ["Ga", 0.5006, 0.0016, 0.6101], ["Ga", 0.6676, 0.3296, 0.6099], ["Ga", 0.8342, 0.6654, 0.6105], ["Ga", 0.8291, 0.1649, 0.6097], ["N", 0.1682, 0.6686, 0.5959], ["N", 0.3354, 0.0039, 0.5967], ["N", 0.1673, 0.161, 0.5973], ["N", 0.3312, 0.4974, 0.595], ["N", 0.4994, 0.8322, 0.5955], ["N", 0.5018, 0.3341, 0.5966], ["N", 0.669, 0.6667, 0.5954], ["N", 0.8364, 0.0005, 0.5958], ["N", 0.6655, 0.1645, 0.5948], ["N", 0.8331, 0.4995, 0.5952], ["N", 0.0002, 0.8313, 0.5965], ["N", 0.9981, 0.3309, 0.5953], ["Ga", 0.1683, 0.669, 0.5528], ["Ga", 0.3338, 0.002, 0.5544], ["Ga", 0.1678, 0.1648, 0.5547], ["Ga", 0.3331, 0.4994, 0.5532], ["Ga", 0.4988, 0.8339, 0.5527], ["Ga", 0.499, 0.3319, 0.5543], ["Ga", 0.6669, 0.6649, 0.5526], ["Ga", 0.8362, 0.0018, 0.553], ["Ga", 0.6662, 0.1664, 0.5533], ["Ga", 0.8313, 0.4996, 0.5526], ["Ga", 0.0003, 0.8336, 0.5542], ["Ga", 1.0, 0.3315, 0.5525], ["N", 0.0, 0.5, 0.5396], ["N", 0.1667, 0.8333, 0.5396], ["N", 0.0, 0.0, 0.5396], ["N", 0.1667, 0.3333, 0.5396], ["N", 0.3333, 0.6667, 0.5396], ["N", 0.3333, 0.1667, 0.5396], ["N", 0.5, 0.5, 0.5396], ["N", 0.6667, 0.8333, 0.5396], ["N", 0.5, 0.0, 0.5396], ["N", 0.6667, 0.3333, 0.5396], ["N", 0.8333, 0.6667, 0.5396], ["N", 0.8333, 0.1667, 0.5396], ["Ga", 0.0, 0.5, 0.4971], ["Ga", 0.1667, 0.8333, 0.4971], ["Ga", 0.0, 0.0, 0.4971], ["Ga", 0.1667, 0.3333, 0.4971], ["Ga", 0.3333, 0.6667, 0.4971], ["Ga", 0.3333, 0.1667, 0.4971], ["Ga", 0.5, 0.5, 0.4971], ["Ga", 0.6667, 0.8333, 0.4971], ["Ga", 0.5, 0.0, 0.4971], ["Ga", 0.6667, 0.3333, 0.4971], ["Ga", 0.8333, 0.6667, 0.4971], ["Ga", 0.8333, 0.1667, 0.4971], ["N", 0.1667, 0.6667, 0.4832], ["N", 0.3333, 1.0, 0.4832], ["N", 0.1667, 0.1667, 0.4832], ["N", 0.3333, 0.5, 0.4832], ["N", 0.5, 0.8333, 0.4832], ["N", 0.5, 0.3333, 0.4832], ["N", 0.6667, 0.6667, 0.4832], ["N", 0.8333, 1.0, 0.4832], ["N", 0.6667, 0.1667, 0.4832], ["N", 0.8333, 0.5, 0.4832], ["N", 0.0, 0.8333, 0.4832], ["N", 1.0, 0.3333, 0.4832], ["Ga", 0.1667, 0.6667, 0.4406], ["Ga", 0.3333, 1.0, 0.4406], ["Ga", 0.1667, 0.1667, 0.4406], ["Ga", 0.3333, 0.5, 0.4406], ["Ga", 0.5, 0.8333, 0.4406], ["Ga", 0.5, 0.3333, 0.4406], ["Ga", 0.6667, 0.6667, 0.4406], ["Ga", 0.8333, 1.0, 0.4406], ["Ga", 0.6667, 0.1667, 0.4406], ["Ga", 0.8333, 0.5, 0.4406], ["Ga", 0.0, 0.8333, 0.4406], ["Ga", 1.0, 0.3333, 0.4406], ["N", 0.0, 0.5, 0.4267], ["N", 0.1667, 0.8333, 0.4267], ["N", 0.0, 0.0, 0.4267], ["N", 0.1667, 0.3333, 0.4267], ["N", 0.3333, 0.6667, 0.4267], ["N", 0.3333, 0.1667, 0.4267], ["N", 0.5, 0.5, 0.4267], ["N", 0.6667, 0.8333, 0.4267], ["N", 0.5, 0.0, 0.4267], ["N", 0.6667, 0.3333, 0.4267], ["N", 0.8333, 0.6667, 0.4267], ["N", 0.8333, 0.1667, 0.4267], ["Ga", 0.0, 0.5, 0.3841], ["Ga", 0.1667, 0.8333, 0.3841], ["Ga", 0.0, 0.0, 0.3841], ["Ga", 0.1667, 0.3333, 0.3841], ["Ga", 0.3333, 0.6667, 0.3841], ["Ga", 0.3333, 0.1667, 0.3841], ["Ga", 0.5, 0.5, 0.3841], ["Ga", 0.6667, 0.8333, 0.3841], ["Ga", 0.5, 0.0, 0.3841], ["Ga", 0.6667, 0.3333, 0.3841], ["Ga", 0.8333, 0.6667, 0.3841], ["Ga", 0.8333, 0.1667, 0.3841], ["N", 0.1667, 0.6667, 0.3702], ["N", 0.3333, 1.0, 0.3702], ["N", 0.1667, 0.1667, 0.3702], ["N", 0.3333, 0.5, 0.3702], ["N", 0.5, 0.8333, 0.3702], ["N", 0.5, 0.3333, 0.3702], ["N", 0.6667, 0.6667, 0.3702], ["N", 0.8333, 1.0, 0.3702], ["N", 0.6667, 0.1667, 0.3702], ["N", 0.8333, 0.5, 0.3702], ["N", 0.0, 0.8333, 0.3702], ["N", 1.0, 0.3333, 0.3702], ["H", 0.3333, 1.0, 0.3481], ["H", 0.1667, 0.1667, 0.3481], ["H", 0.3333, 0.5, 0.3481], ["H", 0.5, 0.8333, 0.3481], ["H", 0.6667, 0.6667, 0.3481], ["H", 0.6667, 0.1667, 0.3481], ["H", 0.8333, 0.5, 0.3481], ["H", 0.0, 0.8333, 0.3481], ["H", 1.0, 0.3333, 0.3481], ["Ga", 0.9955, 0.499, 0.9996], ["Ga", 0.1664, 0.8334, 0.9981], ["Ga", 0.9997, 0.002, 0.9972], ["Ga", 0.168, 0.3319, 0.0014], ["Ga", 0.3305, 0.6641, 0.0022], ["Ga", 0.3338, 0.1724, 0.9986], ["Ga", 0.4977, 0.5005, 0.003], ["Ga", 0.6649, 0.8341, 0.0028], ["Ga", 0.5027, 0.9985, 0.9991], ["Ga", 0.6615, 0.3321, 0.0014], ["Ga", 0.8315, 0.6692, 0.0033], ["Ga", 0.8336, 0.1685, 0.9996], ["N", 0.1619, 0.666, 0.0137], ["N", 0.3343, 0.002, 0.012], ["N", 0.1648, 0.1632, 0.014], ["N", 0.3324, 0.4991, 0.0158], ["N", 0.4984, 0.8322, 0.0148], ["N", 0.4969, 0.3339, 0.0151], ["N", 0.6654, 0.6684, 0.0159], ["N", 0.8332, 0.0007, 0.0135], ["N", 0.6658, 0.166, 0.0141], ["N", 0.8314, 0.5007, 0.0141], ["N", 0.0011, 0.8364, 0.0132], ["N", 0.9999, 0.3354, 0.0137], ["Ga", 0.1655, 0.6668, 0.0563], ["Ga", 0.3336, 0.0005, 0.0553], ["Ga", 0.1666, 0.1656, 0.0561], ["Ga", 0.333, 0.4997, 0.0574], ["Ga", 0.4998, 0.8337, 0.057], ["Ga", 0.499, 0.3325, 0.057], ["Ga", 0.6664, 0.6669, 0.0577], ["Ga", 0.8346, 0.0008, 0.0562], ["Ga", 0.6665, 0.1659, 0.0563], ["Ga", 0.8334, 0.4997, 0.0568], ["Ga", 0.0016, 0.8353, 0.056], ["Ga", 0.0, 0.3337, 0.0563], ["N", 0.0, 0.5, 0.0704], ["N", 0.1667, 0.8333, 0.0704], ["N", 0.0, 0.0, 0.0704], ["N", 0.1667, 0.3333, 0.0704], ["N", 0.3333, 0.6667, 0.0704], ["N", 0.3333, 0.1667, 0.0704], ["N", 0.5, 0.5, 0.0704], ["N", 0.6667, 0.8333, 0.0704], ["N", 0.5, 0.0, 0.0704], ["N", 0.6667, 0.3333, 0.0704], ["N", 0.8333, 0.6667, 0.0704], ["N", 0.8333, 0.1667, 0.0704], ["Ga", 0.0, 0.5, 0.1129], ["Ga", 0.1667, 0.8333, 0.1129], ["Ga", 0.0, 0.0, 0.1129], ["Ga", 0.1667, 0.3333, 0.1129], ["Ga", 0.3333, 0.6667, 0.1129], ["Ga", 0.3333, 0.1667, 0.1129], ["Ga", 0.5, 0.5, 0.1129], ["Ga", 0.6667, 0.8333, 0.1129], ["Ga", 0.5, 0.0, 0.1129], ["Ga", 0.6667, 0.3333, 0.1129], ["Ga", 0.8333, 0.6667, 0.1129], ["Ga", 0.8333, 0.1667, 0.1129], ["N", 0.1667, 0.6667, 0.1269], ["N", 0.3333, 1.0, 0.1269], ["N", 0.1667, 0.1667, 0.1269], ["N", 0.3333, 0.5, 0.1269], ["N", 0.5, 0.8333, 0.1269], ["N", 0.5, 0.3333, 0.1269], ["N", 0.6667, 0.6667, 0.1269], ["N", 0.8333, 1.0, 0.1269], ["N", 0.6667, 0.1667, 0.1269], ["N", 0.8333, 0.5, 0.1269], ["N", 0.0, 0.8333, 0.1269], ["N", 1.0, 0.3333, 0.1269], ["Ga", 0.1667, 0.6667, 0.1694], ["Ga", 0.3333, 1.0, 0.1694], ["Ga", 0.1667, 0.1667, 0.1694], ["Ga", 0.3333, 0.5, 0.1694], ["Ga", 0.5, 0.8333, 0.1694], ["Ga", 0.5, 0.3333, 0.1694], ["Ga", 0.6667, 0.6667, 0.1694], ["Ga", 0.8333, 1.0, 0.1694], ["Ga", 0.6667, 0.1667, 0.1694], ["Ga", 0.8333, 0.5, 0.1694], ["Ga", 0.0, 0.8333, 0.1694], ["Ga", 1.0, 0.3333, 0.1694], ["N", 0.0, 0.5, 0.1833], ["N", 0.1667, 0.8333, 0.1833], ["N", 0.0, 0.0, 0.1833], ["N", 0.1667, 0.3333, 0.1833], ["N", 0.3333, 0.6667, 0.1833], ["N", 0.3333, 0.1667, 0.1833], ["N", 0.5, 0.5, 0.1833], ["N", 0.6667, 0.8333, 0.1833], ["N", 0.5, 0.0, 0.1833], ["N", 0.6667, 0.3333, 0.1833], ["N", 0.8333, 0.6667, 0.1833], ["N", 0.8333, 0.1667, 0.1833], ["Ga", 0.0, 0.5, 0.2259], ["Ga", 0.1667, 0.8333, 0.2259], ["Ga", 0.0, 0.0, 0.2259], ["Ga", 0.1667, 0.3333, 0.2259], ["Ga", 0.3333, 0.6667, 0.2259], ["Ga", 0.3333, 0.1667, 0.2259], ["Ga", 0.5, 0.5, 0.2259], ["Ga", 0.6667, 0.8333, 0.2259], ["Ga", 0.5, 0.0, 0.2259], ["Ga", 0.6667, 0.3333, 0.2259], ["Ga", 0.8333, 0.6667, 0.2259], ["Ga", 0.8333, 0.1667, 0.2259], ["N", 0.1667, 0.6667, 0.2398], ["N", 0.3333, 1.0, 0.2398], ["N", 0.1667, 0.1667, 0.2398], ["N", 0.3333, 0.5, 0.2398], ["N", 0.5, 0.8333, 0.2398], ["N", 0.5, 0.3333, 0.2398], ["N", 0.6667, 0.6667, 0.2398], ["N", 0.8333, 1.0, 0.2398], ["N", 0.6667, 0.1667, 0.2398], ["N", 0.8333, 0.5, 0.2398], ["N", 0.0, 0.8333, 0.2398], ["N", 1.0, 0.3333, 0.2398], ["H", 0.3333, 1.0, 0.262], ["H", 0.1667, 0.1667, 0.262], ["H", 0.3333, 0.5, 0.262], ["H", 0.5, 0.8333, 0.262], ["H", 0.6667, 0.6667, 0.262], ["H", 0.6667, 0.1667, 0.262], ["H", 0.8333, 0.5, 0.262], ["H", 0.0, 0.8333, 0.262], ["H", 1.0, 0.3333, 0.262], ["O", 0.6887, 0.331, 0.649], ["O", 0.6521, 0.6399, 0.9156], ["Ho", 0.2979, 0.0423, 0.8047], ["Ho", 0.5611, 0.4806, 0.8122], ["Ho", 0.6608, 0.1514, 0.6782], ["O", 0.7946, 0.0941, 0.8327], ["Ho", 0.686, 0.3976, 0.7436], ["O", 0.8337, 0.1724, 0.96], ["Ho", 0.2959, 0.4507, 0.875], ["Ho", 0.461, 0.7899, 0.9309], ["Ho", 0.2609, 0.7605, 0.8686], ["Ho", 0.9954, 0.7999, 0.6762], ["O", 0.3232, 0.6485, 0.9631], ["O", 0.5111, 0.9575, 0.7094], ["O", 0.5379, 0.1982, 0.9073], ["O", 0.0892, 0.54, 0.7471], ["O", 0.5879, 0.2772, 0.705], ["Ho", 0.0822, 0.0531, 0.7473], ["O", 0.5025, 0.5376, 0.8546], ["O", 0.2826, 0.057, 0.7406], ["O", 0.1599, 0.8285, 0.9578], ["O", 0.5316, 0.5306, 0.963], ["O", 0.7809, 0.5819, 0.7101], ["O", 0.0558, 0.7228, 0.8909], ["Ho", 0.8513, 0.9624, 0.8068], ["O", 0.087, 0.0436, 0.7982], ["O", 0.3187, 0.6284, 0.7113], ["O", 0.9684, 0.4095, 0.8584], ["O", 0.1528, 0.3237, 0.6479], ["O", 0.0762, 0.4119, 0.7003], ["O", 0.6613, 0.8106, 0.9601], ["O", 0.0487, 0.6285, 0.8292], ["O", 0.0502, 0.4114, 0.802], ["O", 0.3637, 0.194, 0.6542], ["Ho", 0.6555, 0.7403, 0.8679], ["O", 0.7949, 0.4826, 0.9086], ["O", 0.8203, 0.153, 0.6486], ["Ho", 0.8609, 0.5485, 0.8624], ["O", 0.5033, 0.5239, 0.6482], ["O", 0.9775, 0.9726, 0.6522], ["O", 0.503, 0.9736, 0.9594], ["O", 0.5064, 0.0899, 0.7831], ["O", 0.3678, 0.3298, 0.9003], ["O", 0.1064, 0.3242, 0.9057], ["Ho", 0.9659, 0.2931, 0.746], ["O", 0.3328, 0.6622, 0.6487], ["Ho", 0.3523, 0.0176, 0.9364], ["Ho", 0.3889, 0.9337, 0.7507], ["O", 0.3942, 0.905, 0.9019], ["O", 0.8554, 0.0385, 0.7641], ["Ho", 0.9547, 0.2035, 0.8699], ["O", 0.7295, 0.4353, 0.8238], ["O", 0.7857, 0.1567, 0.9007], ["O", 0.6619, 0.7639, 0.8159], ["O", 0.2955, 0.6206, 0.9023], ["O", 0.1504, 0.2718, 0.8481], ["O", 0.8212, 0.1342, 0.7097], ["Ho", 0.5898, 0.0307, 0.8762], ["O", 0.8267, 0.6479, 0.6501], ["O", 0.5034, 0.9911, 0.6494], ["Ho", 0.68, 0.9303, 0.734], ["O", 0.8048, 0.3261, 0.7671], ["Ho", 0.3162, 0.484, 0.6736], ["Ho", 0.3414, 0.8224, 0.6756], ["O", 0.9359, 0.8536, 0.7207], ["Ho", 0.6353, 0.4661, 0.673], ["Ho", 0.165, 0.1801, 0.9289], ["Ho", 0.4462, 0.5521, 0.7454], ["Ho", 0.3483, 0.1984, 0.7007], ["Ho", 0.0248, 0.6306, 0.7812], ["O", 0.1325, 0.145, 0.7043], ["O", 0.4992, 0.8111, 0.7636], ["Ho", 0.451, 0.7303, 0.8086], ["O", 0.3444, 0.1923, 0.9582], ["O", 0.1453, 0.2741, 0.7577], ["Ho", 0.9896, 0.1639, 0.6755], ["O", 0.241, 0.9599, 0.8483], ["O", 0.1294, 0.6969, 0.7002], ["Si", 0.8101, 0.7067, 0.7333], ["O", 0.2245, 0.0458, 0.9032], ["O", 0.433, 0.4282, 0.7051], ["O", 0.8498, 0.7453, 0.8571], ["O", 0.5431, 0.1481, 0.8454], ["Ho", 0.6949, 0.2214, 0.8103], ["O", 0.9627, 0.0295, 0.8947], ["O", 0.8108, 0.682, 0.9621], ["Ho", 0.3908, 0.181, 0.8694], ["Ho", 0.7713, 0.2941, 0.932], ["Si", 0.6659, 0.6701, 0.9498], ["Ho", 0.1577, 0.4826, 0.9384], ["Ho", 0.0533, 0.9109, 0.8738], ["O", 0.8531, 0.6563, 0.7629], ["Ho", 0.2069, 0.3081, 0.8029], ["O", 0.6704, 0.7229, 0.7343], ["O", 0.242, 0.574, 0.8408], ["O", 0.1782, 0.844, 0.6504], ["Si", 0.0762, 0.4944, 0.832], ["O", 0.2186, 0.8244, 0.7824], ["O", 0.6407, 0.8766, 0.901], ["Ho", 0.9693, 0.6675, 0.9347], ["O", 0.9783, 0.4951, 0.9574], ["O", 0.3785, 0.2638, 0.82], ["O", 0.4742, 0.8369, 0.8494], ["O", 0.3849, 0.521, 0.792], ["Ho", 0.8191, 0.0083, 0.9309], ["O", 0.9935, 0.0136, 0.9574], ["O", 0.5475, 0.4438, 0.7646], ["Ho", 0.5459, 0.3878, 0.9278], ["O", 0.6484, 0.3329, 0.9623], ["O", 0.185, 0.3355, 0.9623], ["Si", 0.1473, 0.5701, 0.714]]}, "structure_after_r2scan": {"lattice_angstrom": [[9.567, 5.524, 0.0], [-9.567, 5.524, 0.0], [0.0, 0.0, 45.995]], "sites_fractional": [["Ga", 0.0002, 0.5004, 0.6037], ["Ga", 0.1695, 0.8387, 0.6129], ["Ga", 0.9984, 0.0015, 0.6104], ["Ga", 0.1673, 0.3306, 0.6101], ["Ga", 0.335, 0.6645, 0.6106], ["Ga", 0.3356, 0.1679, 0.6139], ["Ga", 0.5025, 0.5, 0.6105], ["Ga", 0.6681, 0.8345, 0.6032], ["Ga", 0.4999, 0.0019, 0.611], ["Ga", 0.667, 0.3304, 0.6119], ["Ga", 0.835, 0.6679, 0.6138], ["Ga", 0.8302, 0.1664, 0.6109], ["N", 0.169, 0.6696, 0.5971], ["N", 0.3337, 0.001, 0.5969], ["N", 0.1677, 0.1651, 0.5965], ["N", 0.3345, 0.4993, 0.5962], ["N", 0.4993, 0.8328, 0.596], ["N", 0.5024, 0.3337, 0.5969], ["N", 0.6706, 0.6679, 0.5963], ["N", 0.8332, 0.0027, 0.5951], ["N", 0.666, 0.1662, 0.596], ["N", 0.8331, 0.5018, 0.5968], ["N", 0.0003, 0.8328, 0.5976], ["N", 0.9997, 0.3326, 0.596], ["Ga", 0.1685, 0.6693, 0.5536], ["Ga", 0.3332, 0.001, 0.5547], ["Ga", 0.1679, 0.1662, 0.5544], ["Ga", 0.3337, 0.4996, 0.554], ["Ga", 0.4986, 0.834, 0.5532], ["Ga", 0.4995, 0.3321, 0.5547], ["Ga", 0.6673, 0.665, 0.5534], ["Ga", 0.8351, 0.002, 0.5528], ["Ga", 0.6662, 0.1667, 0.554], ["Ga", 0.831, 0.5001, 0.5537], ["Ga", 0.0001, 0.833, 0.5549], ["Ga", 0.0001, 0.3317, 0.5532], ["N", 0.0, 0.5, 0.5396], ["N", 0.1667, 0.8333, 0.5396], ["N", 0.0, 0.0, 0.5396], ["N", 0.1667, 0.3333, 0.5396], ["N", 0.3333, 0.6667, 0.5396], ["N", 0.3333, 0.1667, 0.5396], ["N", 0.5, 0.5, 0.5396], ["N", 0.6667, 0.8333, 0.5396], ["N", 0.5, 0.0, 0.5396], ["N", 0.6667, 0.3333, 0.5396], ["N", 0.8333, 0.6667, 0.5396], ["N", 0.8333, 0.1667, 0.5396], ["Ga", 0.0, 0.5, 0.4971], ["Ga", 0.1667, 0.8333, 0.4971], ["Ga", 0.0, 0.0, 0.4971], ["Ga", 0.1667, 0.3333, 0.4971], ["Ga", 0.3333, 0.6667, 0.4971], ["Ga", 0.3333, 0.1667, 0.4971], ["Ga", 0.5, 0.5, 0.4971], ["Ga", 0.6667, 0.8333, 0.4971], ["Ga", 0.5, 0.0, 0.4971], ["Ga", 0.6667, 0.3333, 0.4971], ["Ga", 0.8333, 0.6667, 0.4971], ["Ga", 0.8333, 0.1667, 0.4971], ["N", 0.1667, 0.6667, 0.4832], ["N", 0.3333, 1.0, 0.4832], ["N", 0.1667, 0.1667, 0.4832], ["N", 0.3333, 0.5, 0.4832], ["N", 0.5, 0.8333, 0.4832], ["N", 0.5, 0.3333, 0.4832], ["N", 0.6667, 0.6667, 0.4832], ["N", 0.8333, 1.0, 0.4832], ["N", 0.6667, 0.1667, 0.4832], ["N", 0.8333, 0.5, 0.4832], ["N", 0.0, 0.8333, 0.4832], ["N", 1.0, 0.3333, 0.4832], ["Ga", 0.1667, 0.6667, 0.4406], ["Ga", 0.3333, 1.0, 0.4406], ["Ga", 0.1667, 0.1667, 0.4406], ["Ga", 0.3333, 0.5, 0.4406], ["Ga", 0.5, 0.8333, 0.4406], ["Ga", 0.5, 0.3333, 0.4406], ["Ga", 0.6667, 0.6667, 0.4406], ["Ga", 0.8333, 1.0, 0.4406], ["Ga", 0.6667, 0.1667, 0.4406], ["Ga", 0.8333, 0.5, 0.4406], ["Ga", 0.0, 0.8333, 0.4406], ["Ga", 1.0, 0.3333, 0.4406], ["N", 0.0, 0.5, 0.4267], ["N", 0.1667, 0.8333, 0.4267], ["N", 0.0, 0.0, 0.4267], ["N", 0.1667, 0.3333, 0.4267], ["N", 0.3333, 0.6667, 0.4267], ["N", 0.3333, 0.1667, 0.4267], ["N", 0.5, 0.5, 0.4267], ["N", 0.6667, 0.8333, 0.4267], ["N", 0.5, 0.0, 0.4267], ["N", 0.6667, 0.3333, 0.4267], ["N", 0.8333, 0.6667, 0.4267], ["N", 0.8333, 0.1667, 0.4267], ["Ga", 0.0, 0.5, 0.3841], ["Ga", 0.1667, 0.8333, 0.3841], ["Ga", 0.0, 0.0, 0.3841], ["Ga", 0.1667, 0.3333, 0.3841], ["Ga", 0.3333, 0.6667, 0.3841], ["Ga", 0.3333, 0.1667, 0.3841], ["Ga", 0.5, 0.5, 0.3841], ["Ga", 0.6667, 0.8333, 0.3841], ["Ga", 0.5, 0.0, 0.3841], ["Ga", 0.6667, 0.3333, 0.3841], ["Ga", 0.8333, 0.6667, 0.3841], ["Ga", 0.8333, 0.1667, 0.3841], ["N", 0.1667, 0.6667, 0.3702], ["N", 0.3333, 1.0, 0.3702], ["N", 0.1667, 0.1667, 0.3702], ["N", 0.3333, 0.5, 0.3702], ["N", 0.5, 0.8333, 0.3702], ["N", 0.5, 0.3333, 0.3702], ["N", 0.6667, 0.6667, 0.3702], ["N", 0.8333, 1.0, 0.3702], ["N", 0.6667, 0.1667, 0.3702], ["N", 0.8333, 0.5, 0.3702], ["N", 0.0, 0.8333, 0.3702], ["N", 1.0, 0.3333, 0.3702], ["H", 0.3333, 1.0, 0.3481], ["H", 0.1667, 0.1667, 0.3481], ["H", 0.3333, 0.5, 0.3481], ["H", 0.5, 0.8333, 0.3481], ["H", 0.6667, 0.6667, 0.3481], ["H", 0.6667, 0.1667, 0.3481], ["H", 0.8333, 0.5, 0.3481], ["H", 0.0, 0.8333, 0.3481], ["H", 1.0, 0.3333, 0.3481], ["Ga", 0.997, 0.4996, 0.9988], ["Ga", 0.1663, 0.8325, 0.9971], ["Ga", 0.9999, 0.0023, 0.9967], ["Ga", 0.1692, 0.3314, 0.0002], ["Ga", 0.331, 0.6635, 0.0013], ["Ga", 0.334, 0.1708, 0.9981], ["Ga", 0.4992, 0.5013, 0.0031], ["Ga", 0.6662, 0.8333, 0.0017], ["Ga", 0.5028, 0.9974, 0.9982], ["Ga", 0.6633, 0.3325, 0.0002], ["Ga", 0.8337, 0.669, 0.0026], ["Ga", 0.8333, 0.1688, 0.9981], ["N", 0.1634, 0.6664, 0.0133], ["N", 0.3344, 0.0008, 0.0115], ["N", 0.1659, 0.1634, 0.0135], ["N", 0.3326, 0.4986, 0.0154], ["N", 0.4996, 0.8314, 0.0141], ["N", 0.4979, 0.3334, 0.0145], ["N", 0.668, 0.6692, 0.0156], ["N", 0.8332, 0.0012, 0.0128], ["N", 0.6659, 0.1658, 0.0134], ["N", 0.8326, 0.5005, 0.0137], ["N", 0.0022, 0.8369, 0.0127], ["N", 0.0007, 0.3349, 0.0128], ["Ga", 0.1656, 0.6669, 0.0559], ["Ga", 0.3335, 0.0002, 0.055], ["Ga", 0.1667, 0.1658, 0.0558], ["Ga", 0.3326, 0.4995, 0.0571], ["Ga", 0.4999, 0.8336, 0.0565], ["Ga", 0.4992, 0.3323, 0.0566], ["Ga", 0.667, 0.6674, 0.0575], ["Ga", 0.8344, 0.001, 0.0557], ["Ga", 0.6665, 0.1659, 0.0558], ["Ga", 0.8335, 0.4996, 0.0564], ["Ga", 0.0017, 0.8354, 0.0556], ["Ga", 0.0, 0.3336, 0.0557], ["N", 0.0, 0.5, 0.0704], ["N", 0.1667, 0.8333, 0.0704], ["N", 0.0, 0.0, 0.0704], ["N", 0.1667, 0.3333, 0.0704], ["N", 0.3333, 0.6667, 0.0704], ["N", 0.3333, 0.1667, 0.0704], ["N", 0.5, 0.5, 0.0704], ["N", 0.6667, 0.8333, 0.0704], ["N", 0.5, 0.0, 0.0704], ["N", 0.6667, 0.3333, 0.0704], ["N", 0.8333, 0.6667, 0.0704], ["N", 0.8333, 0.1667, 0.0704], ["Ga", 0.0, 0.5, 0.1129], ["Ga", 0.1667, 0.8333, 0.1129], ["Ga", 0.0, 0.0, 0.1129], ["Ga", 0.1667, 0.3333, 0.1129], ["Ga", 0.3333, 0.6667, 0.1129], ["Ga", 0.3333, 0.1667, 0.1129], ["Ga", 0.5, 0.5, 0.1129], ["Ga", 0.6667, 0.8333, 0.1129], ["Ga", 0.5, 0.0, 0.1129], ["Ga", 0.6667, 0.3333, 0.1129], ["Ga", 0.8333, 0.6667, 0.1129], ["Ga", 0.8333, 0.1667, 0.1129], ["N", 0.1667, 0.6667, 0.1269], ["N", 0.3333, 1.0, 0.1269], ["N", 0.1667, 0.1667, 0.1269], ["N", 0.3333, 0.5, 0.1269], ["N", 0.5, 0.8333, 0.1269], ["N", 0.5, 0.3333, 0.1269], ["N", 0.6667, 0.6667, 0.1269], ["N", 0.8333, 1.0, 0.1269], ["N", 0.6667, 0.1667, 0.1269], ["N", 0.8333, 0.5, 0.1269], ["N", 0.0, 0.8333, 0.1269], ["N", 1.0, 0.3333, 0.1269], ["Ga", 0.1667, 0.6667, 0.1694], ["Ga", 0.3333, 1.0, 0.1694], ["Ga", 0.1667, 0.1667, 0.1694], ["Ga", 0.3333, 0.5, 0.1694], ["Ga", 0.5, 0.8333, 0.1694], ["Ga", 0.5, 0.3333, 0.1694], ["Ga", 0.6667, 0.6667, 0.1694], ["Ga", 0.8333, 1.0, 0.1694], ["Ga", 0.6667, 0.1667, 0.1694], ["Ga", 0.8333, 0.5, 0.1694], ["Ga", 0.0, 0.8333, 0.1694], ["Ga", 1.0, 0.3333, 0.1694], ["N", 0.0, 0.5, 0.1833], ["N", 0.1667, 0.8333, 0.1833], ["N", 0.0, 0.0, 0.1833], ["N", 0.1667, 0.3333, 0.1833], ["N", 0.3333, 0.6667, 0.1833], ["N", 0.3333, 0.1667, 0.1833], ["N", 0.5, 0.5, 0.1833], ["N", 0.6667, 0.8333, 0.1833], ["N", 0.5, 0.0, 0.1833], ["N", 0.6667, 0.3333, 0.1833], ["N", 0.8333, 0.6667, 0.1833], ["N", 0.8333, 0.1667, 0.1833], ["Ga", 0.0, 0.5, 0.2259], ["Ga", 0.1667, 0.8333, 0.2259], ["Ga", 0.0, 0.0, 0.2259], ["Ga", 0.1667, 0.3333, 0.2259], ["Ga", 0.3333, 0.6667, 0.2259], ["Ga", 0.3333, 0.1667, 0.2259], ["Ga", 0.5, 0.5, 0.2259], ["Ga", 0.6667, 0.8333, 0.2259], ["Ga", 0.5, 0.0, 0.2259], ["Ga", 0.6667, 0.3333, 0.2259], ["Ga", 0.8333, 0.6667, 0.2259], ["Ga", 0.8333, 0.1667, 0.2259], ["N", 0.1667, 0.6667, 0.2398], ["N", 0.3333, 1.0, 0.2398], ["N", 0.1667, 0.1667, 0.2398], ["N", 0.3333, 0.5, 0.2398], ["N", 0.5, 0.8333, 0.2398], ["N", 0.5, 0.3333, 0.2398], ["N", 0.6667, 0.6667, 0.2398], ["N", 0.8333, 1.0, 0.2398], ["N", 0.6667, 0.1667, 0.2398], ["N", 0.8333, 0.5, 0.2398], ["N", 0.0, 0.8333, 0.2398], ["N", 1.0, 0.3333, 0.2398], ["H", 0.3333, 1.0, 0.262], ["H", 0.1667, 0.1667, 0.262], ["H", 0.3333, 0.5, 0.262], ["H", 0.5, 0.8333, 0.262], ["H", 0.6667, 0.6667, 0.262], ["H", 0.6667, 0.1667, 0.262], ["H", 0.8333, 0.5, 0.262], ["H", 0.0, 0.8333, 0.262], ["H", 1.0, 0.3333, 0.262], ["O", 0.686, 0.3311, 0.6511], ["O", 0.6548, 0.6272, 0.915], ["Ho", 0.3243, 0.0441, 0.807], ["Ho", 0.5555, 0.478, 0.8142], ["Ho", 0.6612, 0.1406, 0.6797], ["O", 0.7869, 0.0484, 0.8355], ["Ho", 0.6499, 0.332, 0.748], ["O", 0.8272, 0.1704, 0.9584], ["Ho", 0.2886, 0.4425, 0.8736], ["Ho", 0.4616, 0.7862, 0.93], ["Ho", 0.2641, 0.7517, 0.8681], ["Ho", 0.0006, 0.8583, 0.6754], ["O", 0.3229, 0.6441, 0.9622], ["O", 0.5216, 0.9429, 0.7088], ["O", 0.538, 0.2029, 0.9072], ["O", 0.1139, 0.5279, 0.7529], ["O", 0.572, 0.2473, 0.7054], ["Ho", 0.0747, 0.0262, 0.7474], ["O", 0.4989, 0.5277, 0.8569], ["O", 0.2719, 0.0245, 0.7363], ["O", 0.1584, 0.826, 0.9565], ["O", 0.5337, 0.5302, 0.9633], ["O", 0.7644, 0.5495, 0.7209], ["O", 0.0599, 0.7217, 0.888], ["Ho", 0.8471, 0.9273, 0.8062], ["O", 0.1049, 0.0333, 0.7977], ["O", 0.3379, 0.6028, 0.7154], ["O", 0.9295, 0.373, 0.8496], ["O", 0.1611, 0.3314, 0.6495], ["O", 0.0876, 0.4027, 0.7044], ["O", 0.664, 0.8066, 0.9588], ["O", 0.018, 0.5848, 0.8169], ["O", 0.0463, 0.3518, 0.8013], ["O", 0.3446, 0.1757, 0.6527], ["Ho", 0.6519, 0.7322, 0.8661], ["O", 0.8201, 0.4794, 0.9049], ["O", 0.8292, 0.1628, 0.65], ["Ho", 0.8662, 0.5477, 0.8593], ["O", 0.5155, 0.5176, 0.6499], ["O", 0.9651, 0.9932, 0.6492], ["O", 0.4984, 0.9676, 0.9585], ["O", 0.5271, 0.1382, 0.778], ["O", 0.3565, 0.3201, 0.9001], ["O", 0.0982, 0.3208, 0.9042], ["Ho", 0.9754, 0.2837, 0.7513], ["O", 0.339, 0.6637, 0.6504], ["Ho", 0.347, 0.0078, 0.935], ["Ho", 0.4207, 0.955, 0.75], ["O", 0.403, 0.9041, 0.9], ["O", 0.8724, 0.0272, 0.7647], ["Ho", 0.9518, 0.1908, 0.8685], ["O", 0.7058, 0.4165, 0.8285], ["O", 0.7785, 0.1435, 0.8987], ["O", 0.6512, 0.7348, 0.8146], ["O", 0.2947, 0.6164, 0.9019], ["O", 0.1503, 0.2544, 0.8488], ["O", 0.8268, 0.1353, 0.712], ["Ho", 0.5951, 0.0069, 0.8717], ["O", 0.8308, 0.6637, 0.6538], ["O", 0.5012, 0.989, 0.6503], ["Ho", 0.6955, 0.918, 0.7339], ["O", 0.8148, 0.3223, 0.7699], ["Ho", 0.3325, 0.4859, 0.6741], ["Ho", 0.3387, 0.8199, 0.6772], ["O", 0.8803, 0.8366, 0.716], ["Ho", 0.6481, 0.4676, 0.6778], ["Ho", 0.1587, 0.1738, 0.9268], ["Ho", 0.4285, 0.4989, 0.7466], ["Ho", 0.3376, 0.1757, 0.6982], ["Ho", 0.0627, 0.6728, 0.7742], ["O", 0.1063, 0.082, 0.6998], ["O", 0.5489, 0.8696, 0.7687], ["Ho", 0.4533, 0.7275, 0.805], ["O", 0.3438, 0.1863, 0.9572], ["O", 0.166, 0.2554, 0.7547], ["Ho", 0.9957, 0.1802, 0.6784], ["O", 0.2438, 0.9474, 0.8486], ["O", 0.1647, 0.6959, 0.7091], ["Si", 0.7959, 0.6957, 0.7365], ["O", 0.2256, 0.0414, 0.9021], ["O", 0.4288, 0.4002, 0.7043], ["O", 0.8542, 0.7478, 0.854], ["O", 0.5275, 0.1137, 0.8412], ["Ho", 0.7096, 0.2334, 0.8127], ["O", 0.9661, 0.0259, 0.8954], ["O", 0.8154, 0.6782, 0.9612], ["Ho", 0.3952, 0.1751, 0.8699], ["Ho", 0.7596, 0.2852, 0.9285], ["Si", 0.6697, 0.6651, 0.9488], ["Ho", 0.1555, 0.4781, 0.9375], ["Ho", 0.0577, 0.9096, 0.872], ["O", 0.9032, 0.7358, 0.7645], ["Ho", 0.2052, 0.2764, 0.8031], ["O", 0.6466, 0.6925, 0.7414], ["O", 0.2092, 0.5518, 0.8411], ["O", 0.1716, 0.8405, 0.6531], ["Si", 0.0551, 0.4617, 0.8257], ["O", 0.2704, 0.8331, 0.7848], ["O", 0.6406, 0.864, 0.9006], ["Ho", 0.9678, 0.6592, 0.9323], ["O", 0.9838, 0.4989, 0.9571], ["O", 0.3813, 0.256, 0.8229], ["O", 0.4733, 0.8036, 0.8491], ["O", 0.377, 0.5078, 0.7929], ["Ho", 0.8172, 0.0055, 0.9298], ["O", 0.9924, 0.0158, 0.957], ["O", 0.5481, 0.4235, 0.7682], ["Ho", 0.5232, 0.3729, 0.9299], ["O", 0.6529, 0.3359, 0.9611], ["O", 0.1869, 0.3328, 0.9609], ["Si", 0.1715, 0.5588, 0.7195]]}, "definitions": "The barrier for holes is the channel's valence edge less the insulator's, and that for electrons is the insulator's conduction edge less the channel's. By our own rule, the glass's valence edge passes over one filled level for every 20 anions, which in oxides usually puts it 0.2 to 0.7 eV under the highest, and with nitrogen can put it further. Its conduction edge passes over up to as many empty levels that are spread over fewer than ten atoms.", "run_times": ["r²SCAN and HSE06 on the channel's crystal in our DFT code (4 atoms): 11 s on 16 vCPUs (Intel Xeon).", "melt, quench and vibrations of the glass with PET-MAD, 6 runs (102 atoms): 1,659 to 2,259 s each on 4 vCPUs (AMD EPYC).", "r²SCAN relaxation of the glass in our DFT code, 6 runs (102 atoms): 188 to 782 s each on 16 vCPUs (AMD EPYC, Intel Xeon).", "levels of the glass in our DFT code, once with HSE06 and twice with dielectric-dependent PBE0, 6 runs (102 atoms): 270 to 829 s each on 16 vCPUs (AMD EPYC, Intel Xeon).", "melt and quench of the insulator on the channel with PET-MAD, 10 runs (279 atoms): 706 to 2,506 s each on 16 vCPUs (AMD EPYC, Intel Xeon).", "r²SCAN relaxation of the stack in our DFT code, 10 runs (369 atoms): 533 to 1,353 s each on 16 vCPUs (AMD EPYC, Intel Xeon)."]}